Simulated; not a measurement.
{"formula": "Na4Ti5O12", "space_group": "C2/m", "property": "elastic stiffness", "method": {"name": "r²SCAN, from the stresses under strains of about 1% with the atoms relaxed, at 0 K", "program": "dft", "known_error": "In our tests of r²SCAN on semiconductors and insulators without moments, the bulk modulus was typically 6% from the measured one (167 crystals), and the shear modulus 4%, mostly too high (57)."}, "notes": ["The constants are the independent ones, in Voigt's notation, with x along a and y in the plane of a and b.", "The first three moduli are a polycrystal's, as Hill's means of Reuss's and Voigt's bounds, and they give the sound speeds and the Debye temperature. The hydrostatic bulk modulus is a single crystal's, in the limit of zero pressure. The minimum conductivity is Cahill's estimate of what vibrations alone would carry in the same solid fully disordered, at high temperature, and isn't the crystal's.", "An elastically stable crystal can still have unstable vibrations.", "The remaining notes are on the crystal's structure and ground state.", "In a wide-gap oxide of Ti, V, Nb, Ta, Mo or W, the gap in r²SCAN is typically 0 to 15% below the measured edge of absorption, by our tests."], "caution": "The crystal's structure or ground state is in some doubt; see the notes after the results.", "values": {"bulk_modulus_GPa": 92.2, "shear_modulus_GPa": 57.3, "young_modulus_GPa": 142, "poisson_ratio": 0.24, "elastically_stable": true, "elastic_constants_GPa": {"C11": 161, "C12": 60.1, "C13": 49.4, "C22": 323, "C23": 37.3, "C33": 118, "C44": 39.9, "C55": 43.5, "C66": 78.6, "C15": -6.8, "C25": -0.3, "C35": 10.6, "C46": 3.2}, "density_g_per_cm3": 3.56, "hydrostatic_bulk_modulus_GPa": 85.0, "bulk_modulus_bounds_GPa": [85.0, 99.5], "shear_modulus_bounds_GPa": [51.8, 62.7], "universal_anisotropy_index": 1.2, "bulk_over_shear_modulus": 1.61, "young_moduli_along_x_y_z_GPa": [131, 297, 97.9], "linear_compressibilities_along_x_y_z_per_TPa": [3.53, 1.68, 6.57], "longitudinal_sound_speed_km_per_s": 6.88, "transverse_sound_speed_km_per_s": 4.01, "mean_sound_speed_km_per_s": 4.45, "debye_temperature_K": 585, "minimum_lattice_thermal_conductivity_W_per_m_K": 1.6}, "structure": {"cell": {"a": 26.535, "b": 2.957, "c": 6.245, "beta": 94.55}, "sites": [["Na", "4i", 0.0803, 0, 0.3849], ["Na", "4i", 0.1919, 0, 0.6006], ["Ti", "2a", 0, 0, 0], ["Ti", "4i", 0.2074, 0, 0.1077], ["Ti", "4i", 0.4034, 0, 0.1467], ["O", "4i", 0.0486, 0, 0.7784], ["O", "4i", 0.1351, 0, 0.0127], ["O", "4i", 0.282, 0, 0.1106], ["O", "4i", 0.2932, 0, 0.7004], ["O", "4i", 0.3768, 0, 0.3882], ["O", "4i", 0.4592, 0, 0.8703]], "relaxed_in": "r²SCAN", "starting_structure": "a calculated one from the Open Quantum Materials Database"}, "ground_state": {"method": "r²SCAN", "program": "dft", "energy_above_hull_meV_per_atom": 19, "magnetic_order": "none"}, "notes_on_the_results": {"notes": ["The remaining notes are on the crystal's structure and ground state.", "The crystal lies 19 meV per atom above another structure of this formula, one from the Materials Project in space group P-3."]}, "run_times": {"this_property": ["r²SCAN relaxation in a fixed cell for the elastic constants, 9 runs (21 atoms, 80 k-points): from 9 s (2 steps) to 29 s (7 steps) on 16 vCPUs (AMD EPYC), summing to 3.2 min."]}}